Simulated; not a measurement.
{"formula": "Pt6InAl", "space_group": "P4/mmm", "property": "relaxed structure and formation energy", "method": {"name": "r²SCAN", "program": "our DFT code", "known_error": "On alloys and other crystals with few anions or none in our tests, it missed measured formation enthalpies by 0.05 eV per atom and volumes by 1.5% on average. Its competing phases and elements may have used any of our builds. Put on one zero, their energies agreed within 0.13 meV per atom in nine of ten, but about one magnetic run in fifty ended in another state."}, "notes": ["A learned potential took the relaxation's first steps, and DFT finished it. No distortion of lower symmetry was looked for, except any that an order of spins or orbitals brings, so the crystal may be unstable against one.", "The values with spin–orbit coupling rest on a further run, with no atom moved. All the others leave it out. In our tests on six compounds, our DFT code and VASP differed by 0.01 eV per atom on average in the coupling's effect on the formation energy.", "The hull is built from a list of measured and predicted phases of these elements, in the same method. Most of those were relaxed by a learned potential and then loosely by DFT, which in a few left the potential's cell as it was.", "In our tests the cohesive energies of 22 transition metals missed by 0.4 eV per atom on average, and a compound carries its elements' errors in proportion.", "The states at the Fermi level are averaged over about 0.1 eV.", "A label such as Pt1 counts that element's sites, in the structure's order.", "The formation energy is relative to fcc Pt, tetragonal In and fcc Al.", "Our list of phases has no other structure of this formula, so none was compared."], "values": {"formation_energy_eV_per_atom": -0.576, "energy_above_hull_meV_per_atom": 9, "cohesive_energy_eV_per_atom": 5.59, "band_gap_eV": 0.0, "states_at_fermi_level_per_eV_per_atom": 0.76, "unenhanced_sommerfeld_coefficient_mJ_per_K2_per_mol_of_atoms": 1.79, "density_g_per_cm3": 17.63, "volume_Å3_per_atom": 15.45, "magnetic_order": "none", "formation_energy_with_spin_orbit_eV_per_atom": -0.55, "band_gap_with_spin_orbit_eV": 0.0, "states_at_fermi_level_with_spin_orbit_per_eV_per_atom": 0.68, "dimensions_of_bonding": 3, "is_polar": false, "nearest_neighbours_Å": {"Pt–Al": 2.73, "Pt–Pt": 2.73, "Pt–In": 2.8}, "neighbours": {"Pt1": "4 In at 2.80 Å and 8 Pt at 2.87 Å [cuboctahedron]", "Pt2": "8 Pt at 2.73 Å and 4 Al at 2.80 Å [cuboctahedron]", "Pt3": "8 Pt (2 at 2.73, 4 at 2.80 and 2 at 2.87 Å), 2 Al at 2.73 Å and 2 In at 2.87 Å [cuboctahedron]", "In": "12 Pt (4 at 2.80 and 8 at 2.87 Å) [cuboctahedron]", "Al": "12 Pt (8 at 2.73 and 4 at 2.80 Å) [cuboctahedron]"}, "shortest_distances_of_other_pairs_Å": {"In–Al": 3.95, "In–In": 3.95, "Al–Al": 3.95}, "lowest_mixture_of_other_formulas": [{"formula": "Pt3Al", "space_group": "P4/mbm", "share_of_atoms": 0.5, "formation_energy_eV_per_atom": -0.736, "structure_is_from": "the Materials Project"}, {"formula": "Pt3In", "space_group": "Pm-3m", "share_of_atoms": 0.5, "formation_energy_eV_per_atom": -0.433, "structure_is_from": "the Materials Project"}], "energy_above_that_mixture_meV_per_atom": 9}, "structure": {"cell": {"a": 3.955, "c": 7.904}, "sites": [["Pt", "1a", 0, 0, 0], ["Pt", "1b", 0, 0, 0.5], ["Pt", "4i", 0, 0.5, 0.2623], ["In", "1c", 0.5, 0.5, 0], ["Al", "1d", 0.5, 0.5, 0.5]], "relaxed_in": "r²SCAN", "before_relaxation": {"source": "a calculated one from the Alexandria database", "space_group": "P4/mmm", "cell": {"a": 3.987, "c": 7.975}, "sites": [["Pt", "1a", 0, 0, 0], ["Pt", "1b", 0, 0, 0.5], ["Pt", "4i", 0, 0.5, 0.263], ["In", "1c", 0.5, 0.5, 0], ["Al", "1d", 0.5, 0.5, 0.5]]}}, "notes_on_the_results": {"notes": ["The relaxed crystal is itself among the listed phases, one from Alexandria.", "No lower state came from starting with parallel or opposed spins."]}, "run_times": {"relaxation_and_ground_state": ["The learned potential PET-MAD, first guess at the structure, which DFT may not use (8 atoms): 14 s on 4 vCPUs (AMD EPYC).", "Our DFT code, r²SCAN single point, 11 runs (8 atoms): from 6 s (294 k-points, light settings) to 17 s (294 k-points, spin-polarised, light settings) on 4 vCPUs (AMD EPYC), summing to 2.2 min.", "Our DFT code, r²SCAN relaxation (8 atoms, 294 k-points, 4 steps): 16 s on 4 vCPUs (AMD EPYC).", "Our DFT code, r²SCAN relaxation (8 atoms, 810 k-points, 4 steps): 11 s on 16 vCPUs (AMD EPYC).", "Our DFT code, r²SCAN single point with band energies (8 atoms, 384 k-points, bands at 186 k-points): 19 s on 4 vCPUs (AMD EPYC).", "Our DFT code, r²SCAN single point with density of states (8 atoms, 144 k-points, 1,152-point k-mesh for the density of states): 15 s on 4 vCPUs (AMD EPYC).", "Our DFT code, r²SCAN+SOC single point with density of states (8 atoms, 144 k-points, 1,152-point k-mesh for the density of states): 16 s on 16 vCPUs (AMD EPYC).", "Together these used 20 vCPU-minutes."]}}